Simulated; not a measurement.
{"material": "amorphous Ge₃₁Ga₉Se₃₃Te₂₇", "family": "selector and phase-change alloys", "design": {"base": "Se", "second": "Ge", "second_percent": 31, "third": "Ga", "third_percent": 9, "fourth": "Te", "fourth_percent": 27}, "nominal_atomic_percent": {"Ga": 9.0, "Ge": 31.0, "Se": 33.0, "Te": 27.0}, "method": "One cell of this glass, which learned potentials quenched from the melt and DFT then relaxed. One cell's values scatter about the glass's. The melts were cooled under a load, which was chosen to bring six trial glasses near their measured densities. So fast a quench leaves more disorder than a real glass has, and the composition may really crystallise or unmix. VASP then calculated the cells in r²SCAN+rVV10 at one k-point, without spin. A cell counts as relaxed if no force is over 0.15 eV/Å. A learned potential proposes how the ions follow a strain or a field, and directions in which it slides are pinned. That can leave one cell's modulus a fifth too high. The moduli are Voigt's averages, an upper bound. Neighbours are counted within 0.4 Å of the sum of their covalent radii but not across four-membered rings, and their means are over the atoms. The mean bond length averages each kind of bond's median. The formation energy is from the elements' crystals and molecules, whose runs had their own cutoff and k-meshes, with no correction. The electrons' responses are plain r²SCAN's. The spectrum is of independent electrons on a finer mesh, with the empty bands raised by HSE06's shift. Tauc's line is fitted where α is 100,000 to 400,000 per cm. The index is at 1550 nm, from that spectrum alone. The index leaves out the defects' absorption, below the Tauc gap or under 0.25 eV in r²SCAN. A nearly gapless cell's index can be a fifth from the others'.", "check_against_measurements": {"summary": "Against measurements on chalcogenide films and glasses, this method's mean error, and its root-mean-square error in a change, were: density 3% low and 4% (32 cases, and 1 with no value); Young's modulus 14% low and 20% (32 cases); index 7% high and 11% (18 cases); dielectric constant κ 4% high and 24% (8 cases, and 2 with no value); Tauc gap 22% low and 29% (27 cases). Over amorphous materials of all sorts, they were 1% high and 2% for 50 bond lengths, and 1% high and 13% for 53 coordination numbers. Between like materials the Tauc gap did no better than predicting no change. There were too few cases to judge dielectric constant κ. No formation energy or thermal conductivity was compared.", "properties": {"density": {"bar": "met", "least_change_taken_as_resolved": "10%"}, "Young's modulus": {"bar": "missed, with an error in a change of 20%, against a bar of 13% and 44% for predicting no change", "least_change_taken_as_resolved": "22%"}, "refractive index": {"bar": "missed, with an error in a change of 11%, against a bar of 3.5% and 22% for predicting no change", "least_change_taken_as_resolved": "13%"}, "mean bond length": {"bar": "missed, with an error in a change of 2.7% among films, against a bar of 2% and 22% for predicting no change", "least_change_taken_as_resolved": "4%"}, "mean coordination number": {"bar": "missed, with an error in a change of 13% (15% among films), against a bar of 10% and 69% for predicting no change", "least_change_taken_as_resolved": "17%"}}, "failed": {"Tauc gap, between like materials": "an error in a change of 29%, against a bar of 9% and 24% for predicting no change"}}, "atoms_in_the_cell": {"Ga": 8, "Ge": 30, "Se": 32, "Te": 26}, "density_g_per_cm3": 4.905, "youngs_modulus_gpa": 24.5, "mean_coordination": 2.896, "mean_bond_length_angstrom": 2.547, "formation_energy_ev_per_atom": -0.163, "static_dielectric_constant": 18.852, "refractive_index": 3.462, "tauc_gap_ev": 0.776, "bulk_modulus_gpa": 18.175, "shear_modulus_gpa": 9.605, "electronic_dielectric_constant": 10.24, "hse06_gap_between_levels_at_gamma_ev": 0.895, "failures": [], "structure_from_the_learned_potential": {"cubic_cell_side_angstrom": 14.256, "positions_angstrom": {"Ga": [[12.121, 14.04, 5.691], [7.205, 3.223, 4.213], [3.589, 10.232, 5.439], [6.83, 9.63, 4.79], [8.926, 13.255, 7.313], [6.742, 6.117, 6.318], [5.206, 12.892, 6.478], [1.967, 9.596, 12.996]], "Ge": [[2.577, 1.677, 7.999], [1.094, 7.351, 11.174], [9.902, 6.208, 2.468], [5.784, 10.352, 12.282], [13.038, 12.923, 2.402], [1.244, 12.948, 7.279], [10.038, 11.089, 4.085], [8.183, 0.6, 12.902], [9.293, 10.893, 10.075], [8.917, 8.044, 11.243], [11.38, 12.658, 13.17], [13.51, 1.068, 13.246], [3.319, 1.305, 13.216], [0.999, 4.296, 9.327], [6.244, 2.128, 7.485], [7.694, 5.159, 10.014], [11.508, 9.377, 2.919], [0.902, 9.063, 7.743], [1.906, 4.795, 13.64], [13.235, 7.796, 4.106], [13.117, 4.367, 2.694], [13.239, 1.089, 9.383], [0.668, 2.375, 6.347], [5.479, 4.318, 14.061], [8.831, 3.265, 1.371], [4.31, 10.339, 1.465], [6.297, 12.439, 13.63], [11.872, 10.73, 7.493], [2.516, 12.855, 14.056], [3.733, 4.204, 5.667]], "Se": [[4.802, 12.698, 1.338], [1.858, 7.222, 8.917], [8.35, 8.956, 9.097], [5.993, 0.061, 12.12], [7.955, 3.982, 6.371], [1.359, 1.792, 10.089], [1.867, 8.651, 5.652], [14.135, 9.249, 11.851], [5.587, 8.975, 0.074], [7.808, 11.27, 3.369], [3.016, 7.465, 12.559], [8.378, 13.238, 0.367], [3.334, 11.445, 12.149], [7.48, 6.357, 12.102], [11.634, 11.425, 9.732], [4.753, 6.163, 4.957], [10.844, 13.334, 3.696], [1.576, 11.059, 8.791], [8.666, 1.677, 3.075], [8.267, 2.936, 13.332], [5.598, 10.451, 6.841], [13.361, 11.943, 6.05], [8.172, 7.737, 5.253], [4.719, 9.141, 3.524], [7.936, 12.746, 9.462], [9.665, 10.952, 6.527], [13.893, 1.051, 4.667], [10.672, 0.621, 7.339], [9.792, 8.379, 1.574], [7.234, 14.023, 5.82], [1.415, 4.308, 5.148], [12.41, 10.826, 1.217]], "Te": [[4.949, 1.928, 0.988], [14.045, 5.075, 11.616], [1.688, 10.468, 1.243], [13.017, 3.399, 7.837], [3.771, 3.755, 11.955], [11.238, 6.949, 11.111], [7.376, 5.271, 2.408], [13.886, 6.715, 1.445], [11.99, 2.437, 11.513], [4.829, 2.106, 4.639], [10.193, 5.389, 9.115], [2.943, 12.713, 4.982], [4.043, 3.902, 8.248], [9.125, 10.237, 12.619], [2.196, 7.021, 2.442], [4.247, 14.007, 8.676], [11.124, 4.525, 0.761], [1.075, 2.272, 0.403], [10.2, 0.178, 11.194], [7.234, 2.655, 10.118], [5.964, 6.619, 8.739], [12.639, 8.295, 7.315], [3.492, 4.533, 1.79], [11.684, 0.492, 0.739], [11.473, 5.763, 4.548], [14.012, 13.036, 12.183]]}}, "structure_relaxed_by_dft": {"cubic_cell_side_angstrom": 14.268, "positions_angstrom": {"Ga": [[12.185, 14.012, 5.638], [7.055, 3.16, 4.126], [3.634, 10.219, 5.473], [6.891, 9.624, 4.762], [8.982, 13.206, 7.296], [6.751, 6.092, 6.252], [5.252, 12.875, 6.556], [2.021, 9.587, 13.005]], "Ge": [[2.6, 1.672, 7.99], [1.151, 7.328, 11.17], [9.719, 6.224, 2.987], [5.765, 10.388, 12.32], [13.066, 13.014, 2.236], [1.29, 12.993, 7.284], [10.121, 11.066, 4.049], [8.198, 0.671, 12.918], [9.434, 10.891, 10.117], [8.918, 8.016, 11.331], [11.396, 12.547, 13.291], [13.457, 1.085, 13.225], [3.205, 1.359, 13.083], [0.963, 4.237, 9.27], [6.21, 2.17, 7.462], [7.661, 5.169, 10.1], [11.485, 9.371, 2.716], [0.956, 9.118, 7.835], [1.777, 4.795, 13.674], [13.479, 8.108, 3.782], [13.122, 4.529, 2.778], [13.222, 1.011, 9.345], [0.644, 2.375, 6.329], [5.381, 4.34, 14.121], [8.801, 3.333, 1.411], [4.369, 10.337, 1.497], [6.373, 12.438, 13.687], [11.945, 10.756, 7.533], [2.496, 12.864, 14.141], [3.699, 4.212, 5.681]], "Se": [[4.85, 12.691, 1.376], [1.991, 7.274, 8.935], [8.565, 8.928, 9.103], [6.042, 0.004, 12.129], [7.874, 3.917, 6.303], [1.322, 1.786, 10.087], [1.855, 8.703, 5.712], [14.216, 9.257, 11.812], [5.589, 8.958, 0.064], [7.862, 11.287, 3.38], [3.068, 7.449, 12.582], [8.401, 13.353, 0.407], [3.372, 11.489, 12.191], [7.321, 6.422, 12.148], [11.718, 11.643, 9.702], [4.717, 6.178, 4.943], [10.913, 13.33, 3.64], [1.636, 11.135, 8.842], [8.607, 1.665, 3.055], [8.357, 2.988, 13.336], [5.654, 10.414, 6.853], [13.428, 11.912, 6.05], [8.23, 7.701, 5.218], [4.756, 9.129, 3.546], [8.006, 12.692, 9.47], [9.745, 10.91, 6.509], [13.921, 1.063, 4.608], [10.699, 0.606, 7.251], [9.77, 8.233, 1.573], [7.258, 14.004, 5.855], [1.38, 4.359, 5.191], [12.387, 10.926, 1.009]], "Te": [[4.869, 1.884, 0.86], [13.995, 5.114, 11.499], [1.738, 10.411, 1.27], [12.962, 3.333, 7.858], [3.605, 3.833, 11.925], [11.208, 6.854, 11.363], [7.008, 5.077, 2.288], [13.904, 6.797, 1.322], [11.899, 2.362, 11.466], [4.714, 2.045, 4.664], [10.202, 5.356, 9.282], [3.029, 12.71, 4.998], [4.118, 3.926, 8.256], [9.252, 10.252, 12.669], [2.169, 6.969, 2.468], [4.199, 13.94, 8.741], [11.054, 4.553, 0.942], [1.017, 2.248, 0.389], [10.064, 0.24, 11.054], [7.149, 2.663, 10.059], [6.021, 6.642, 8.697], [12.731, 8.33, 7.598], [3.347, 4.407, 1.785], [11.581, 0.541, 0.674], [11.961, 6.1, 4.719], [14.039, 13.015, 12.292]]}}, "run_times": ["melt and quench on a learned NEP in LAMMPS, and an anneal on PET-MAD-S 1.6, 6 runs (96 to 101 atoms): 693 to 752 s each on 4 vCPUs (Intel Xeon).", "r²SCAN+rVV10 relaxation in VASP, 6 runs (96 to 101 atoms): 620 to 1,732 s each on 16 vCPUs (AMD EPYC, Intel Xeon).", "r²SCAN response to a field in VASP, 4 runs (96 to 101 atoms): 2,425 to 6,991 s each on 16 vCPUs (AMD EPYC, Intel Xeon).", "r²SCAN+rVV10 force constants in VASP, 3 runs (96 to 101 atoms): 603 to 810 s each on 16 vCPUs (AMD EPYC, Intel Xeon).", "r²SCAN+rVV10 elastic constants in VASP, 6 runs (96 to 101 atoms): 949 to 1,571 s each on 16 vCPUs (AMD EPYC, Intel Xeon).", "HSE06 levels in VASP, 4 runs (96 to 101 atoms): 174 to 345 s each on 16 vCPUs (AMD EPYC).", "r²SCAN optical spectrum in VASP, 4 runs (96 to 101 atoms): 728 to 965 s each on 16 vCPUs (AMD EPYC).", "r²SCAN+rVV10 force constants in VASP, with no result: 317 s on 16 vCPUs (Intel Xeon)."]}